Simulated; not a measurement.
{"step": "BHBr* → BBr* + H*", "face": "Mo(110)", "about": "Part of a network of reactions for the thermal atomic layer deposition of Mo on itself. The slab was cut from the crystal at rev-vdW-DF2's lattice (a = 3.149 Å), and is 6.7 Å thick, with its lowest 50% of atoms held. In rev-vdW-DF2's tests of this slab with Cl, CO and an adatom, a finer k-mesh than the energies' moved an energy of adsorption by up to 0.03 eV (1.5%), a wider cell (where the site was the same) by 0.02 eV (0.8%), and more held layers by 0.02 eV (0.9%), where the percentages are of those energies' mean size. ", "method": "Plane-wave PAW DFT in our DFT code. rev-vdW-DF2 made the structures and vibrations, from starts that learned potentials proposed, and r²SCAN+rVV10, optB88-vdW and RPBE are single points on those structures. optB88-vdW is close kin to rev-vdW-DF2, so their agreement shows little, and RPBE has no dispersion, so it binds large fragments too weakly. A star marks what is adsorbed. Each fragment is alone in its cell on a clean face, where a film that grows is crowded and rough. Energies are electronic, with no zero-point energy unless they say so. The slab is Mo64, with its lowest 32 atoms held, in a cell of 1.12 nm² by 22.5 Å, with a dipole correction. Its k-mesh is 2×2 shifted for structures and 3×3 for energies, which are extrapolated from a Gaussian smearing of 0.2 eV. Each energy had a search for lower electronic states. rev-vdW-DF2's also tested for a magnet, and the other methods have spin only where it found one. Wavenumbers are with the slab held still, so by the reduced mass the stretch of a bond to one of its atoms is too low, by up to about half where that atom is much the lighter. Reactants and products are each at their lowest found, and apart, from runs that aren't among those timed here. Atoms count as bonded within 1.22 times the sum of their covalent radii plus 0.1 Å, and hollows of different stacking aren't told apart.", "search": "The learned potential PET-MAD began 18 scans and 40 guesses with the bonds half made, and refined the lowest, which it also tried at 24 other places. Another learned potential climbed from 32 copies of the lowest tops. DFT tried 2 of the lowest paths, and a lower one may exist. Moves between sites and conformers are taken to be faster than the step. One calculator jumped between all these structures, which is the likely cause of any warning on its trajectory's energy.", "known_errors": ["Against 15 barriers of small molecules on Ru, Rh, Ir and NiAl, derived from measurements (three are those of functionals that match molecular beams, one of them RPBE), the mean absolute error was 0.41 eV (46% of the mean size) in rev-vdW-DF2, 0.50 (55%) in r²SCAN+rVV10, 0.35 (39%) in optB88-vdW and 0.16 (18%) in RPBE. On average rev-vdW-DF2 put the 7 from the gas 0.56 eV (77%) too low, the 5 splittings on the surface 0.29 eV (31%) too low and the 3 recombinations 0.28 eV (22%) too high. In rev-vdW-DF2, 29 differences between them of over 0.2 eV (0.87 on average) were 58% off, and 86% had the right sign. So rev-vdW-DF2 missed our pass mark (0.2 eV and 25%, with differences under 50% off and 85% right in sign). RPBE met it. Trends between faces are barely tested. No measured case had a halogen, a precursor or a large ligand, or was on Mo or a silicide.", "A random 162 steps were searched again on PET-MAD alone, about three times as hard and from another seed. In rev-vdW-DF2 its top was over 0.1 eV lower (about 14% of a typical barrier) in 24, and that much higher in 11. Only 10 of the lower ones were converged saddles that lead to the products, and those were at most 0.5 eV lower.", "As a test of the program alone, VASP made r²SCAN+rVV10 single points on the same structures for 1099 steps of smaller fragments without spin. Its barriers differed from our DFT code's by a mean 0.004 eV (0.6% of their mean size), and by at most 0.03."], "outcome": "The top is a saddle that was converged on DFT's forces, with a negative curvature along its mode. DFT relaxations from its two sides gave the structures before and after it. Those could stop at 0.05 eV/Å, so either may be a shelf and no true minimum.", "top_above_the_reactants_eV": {"rev-vdW-DF2": 0.33, "r²SCAN+rVV10": 0.33, "optB88-vdW": 0.35, "RPBE": 0.24, "range": "0.11 eV, 35% of their mean size (0.02 eV without RPBE)"}, "reaction_energy_eV": {"rev-vdW-DF2": -0.06, "r²SCAN+rVV10": -0.12, "optB88-vdW": -0.04, "RPBE": -0.04, "range": "0.08 eV, of values near zero (0.08 eV without RPBE)", "signs": "agree"}, "rates": {"about": "By transition-state theory, at kT/h over the highest in free energy of the top and the two sides, with no tunnelling, diffusion or count of equivalent paths. Where two fragments meet, a constant is per site, and is to be multiplied by both coverages. The adsorbate's atoms vibrate harmonically on a rigid slab, with imaginary modes and those under 50 cm⁻¹ raised to that, which understates the entropy of what is loosely bound.", "°C": [200, 300, 400], "forward": {"rev-vdW-DF2_zero_point_change_to_the_top_eV": -0.08, "rev-vdW-DF2_prefactor_over_the_top_at_300_°C_per_s": "7.1e+12", "log10_rate_constant_per_s": {"rev-vdW-DF2": [10.1, 10.6, 11.0], "r²SCAN+rVV10": [10.2, 10.7, 11.0], "optB88-vdW": [9.9, 10.5, 10.9], "RPBE": [11.1, 11.5, 11.7], "range": [1.2, 1.0, 0.8], "range_without_RPBE": [0.3, 0.2, 0.1]}}, "backward": {"rev-vdW-DF2_zero_point_change_to_the_top_eV": -0.03, "rev-vdW-DF2_prefactor_over_the_top_at_300_°C_per_s": "1.1e+13", "log10_rate_constant_per_s": {"rev-vdW-DF2": [9.2, 9.9, 10.4], "r²SCAN+rVV10": [8.6, 9.4, 10.0], "optB88-vdW": [9.2, 9.9, 10.4], "RPBE": [10.3, 10.9, 11.2], "range": [1.7, 1.5, 1.2], "range_without_RPBE": [0.6, 0.5, 0.4]}}}, "in_rev-vdW-DF2": {"apart": {"BHBr*": "B to 4 Mo; H to 1 Mo; Br to 1 Mo", "BBr*": "B to 4 Mo; Br to 1 Mo", "H*": "H to 3 Mo"}, "along_the_path": {"before": {"eV_against_the_top_on_the_structures_mesh": -0.33, "parting_B1–H2_Å": 1.27, "bonded": "B to 4 Mo; H to 1 Mo; Br to 1 Mo"}, "top": {"eV_against_the_top_on_the_structures_mesh": 0.0, "parting_B1–H2_Å": 1.72, "bonded": "B to 4 Mo; H to 2 Mo"}, "after": {"eV_against_the_top_on_the_structures_mesh": -0.24, "parting_B1–H2_Å": 2.5, "bonded": "B to 4 Mo; H to 3 Mo"}}, "at_the_top": {"bonds_to_the_slab_Å": {"B1–Mo(s)": [2.18, 2.22, 2.57, 2.66], "H2–Mo(s)": [1.86, 2.07]}, "own_bonds_Å": {"B1–Br3": 1.94}, "bader_charge_e": -0.84, "bader_charges_e": {"B1": 0.03, "H2": -0.33, "Br3": -0.53}, "work_function_eV": {"clean": 4.84, "with_it": 5.03}, "d_band_centre_of_the_bonded_atoms_when_clean_eV": -0.21, "largest_move_of_a_slab_atom_Å": 0.09, "wavenumbers_cm-1": "654i 29 40 152 241 380 733 774 1436", "structure_Å": "B1 0.00 0.00 1.49; H2 -1.69 -0.28 1.37; Br3 0.29 0.26 3.39; Mo(s) 1.77 -1.22 0.07; Mo(s) 0.93 1.37 0.01; Mo(s) -0.93 -1.31 0.01; Mo(s) -1.81 1.32 0.07"}}, "run_times": ["a search for a fragment's poses with the learned potential PET-MAD (67 atoms): 105 s on 16 vCPUs (AMD EPYC).", "a search for a step's saddles with the learned potential PET-MAD (67 atoms): 246 s on 16 vCPUs (AMD EPYC).", "rev-vdW-DF2 search for a saddle and its ends in our DFT code, with the learned potential PET-MAD choosing the steps (67 atoms): 879 s on 16 vCPUs (AMD EPYC).", "rev-vdW-DF2 relaxation of a slab in our DFT code (64 atoms): 29 s on 16 vCPUs (AMD EPYC).", "rev-vdW-DF2 single point on a slab in our DFT code, with a search for lower electronic states, 3 runs (64 to 67 atoms): 19 to 681 s each on 16 vCPUs (AMD EPYC, Intel Xeon).", "r²SCAN+rVV10 single point on a slab in our DFT code, with a search for lower electronic states, 2 runs (64 to 67 atoms): 123 to 134 s each on 16 vCPUs (AMD EPYC).", "optB88-vdW single point on a slab in our DFT code, with a search for lower electronic states, 2 runs (64 to 67 atoms): 37 s each on 16 vCPUs (AMD EPYC).", "RPBE single point on a slab in our DFT code, with a search for lower electronic states, 2 runs (64 to 67 atoms): 32 to 44 s each on 16 vCPUs (AMD EPYC).", "searches for saddles and their ends with a learned potential, and not DFT (67 atoms): 4 s on one shared H100.", "rev-vdW-DF2 force constants of an adsorbate by finite differences in our DFT code (67 atoms): 285 s on 16 vCPUs (AMD EPYC)."]}